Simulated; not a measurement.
{"formula": "Zr2Pt2GaBi", "space_group": "I-42d", "property": "spin–orbit splittings at the band edges", "method": {"name": "r²SCAN with spin–orbit coupling", "program": "dft", "known_error": "In our tests on 11 semiconductors with no atom heavier than tellurium, r²SCAN's split-off energies were typically 5% under the measured ones (in Carrier and Wei, arXiv:cond-mat/0403409), while its gaps are usually too narrow, and its spin splittings have had only one test against measurement (Sakano et al., arXiv:1205.3005)."}, "notes": ["The bands, and so the gap, were made self-consistent with spin–orbit coupling, with no atom moved.", "Coordinates of k are in the reciprocal axes of the conventional cell.", "The remaining notes are on the crystal's structure and ground state.", "In an intermetallic compound, boride, carbide or silicide of a transition metal, the gap in r²SCAN can be too wide as well as too narrow.", "With spin–orbit coupling a gap in r²SCAN is usually too narrow, so it needn't be nearer the real one than the gap without."], "structure": {"cell": {"a": 6.359, "c": 12.672}, "sites": [["Zr", "8c", 0, 0, 0.2442], ["Pt", "8d", 0.2343, 0.25, 0.125], ["Ga", "4a", 0, 0, 0], ["Bi", "4b", 0, 0, 0.5]], "relaxed_in": "r²SCAN", "starting_structure": "a calculated one from the Open Quantum Materials Database"}, "values": {"r²SCAN_gap_without_the_coupling_eV": 1.08, "r²SCAN_gap_with_the_coupling_eV": 0.94, "valence_top_at": "Γ", "conduction_bottom_at": "near k = (0.04, 0.04, 0)", "valence_spin_splitting_meV": 0, "valence_spin_splitting_coefficient_α_eV_Å": 0.05, "conduction_spin_splitting_meV": 61, "conduction_spin_splitting_coefficient_α_eV_Å": 0.53}, "ground_state": {"method": "r²SCAN", "program": "dft", "energy_above_hull_meV_per_atom": 0, "magnetic_order": "none"}, "notes_on_the_results": {"notes": ["Without the coupling, the valence edge at Γ has three levels within 3.7 meV. With it, the second pair of levels there lies 7.9 meV lower than the first, and the third 432 meV lower. The closest fit to one threefold level has a split-off energy of 428 meV. That doesn't count as a value, since without the coupling another level lies 477 meV lower, and the coupling here may be strong enough to mingle the two.", "Without the coupling, the conduction edge isn't a threefold level that lies clear of the other bands, so it gets no split-off energy.", "Spins at the valence edge: the band's two branches lie within 1 meV of each other. Near Γ they part by 2αk, with a linear coefficient α of 0.05 eV Å across [0 0 1] and next to nothing along it. The spins turn the opposite way to k as k goes round the point, in Dresselhaus's pattern. Their component along any one axis makes up at most 50% of their squared length, with each direction of k weighted by its splitting squared. Rashba's pattern makes up 0% of the spins' squared length, with the same weights.", "Spins at the conduction edge: the band's two branches lie 61 meV apart. The edge lies 0.058 Å⁻¹ from Γ, where time reversal makes them meet, and 14 meV lower than the band there. Near Γ they part by 2αk, with a linear coefficient α of 0.53 eV Å across [0 0 1] and next to nothing along it. The spins turn the opposite way to k as k goes round the point, in Dresselhaus's pattern. Their component along any one axis makes up at most 50% of their squared length, with each direction of k weighted by its splitting squared. Rashba's pattern makes up 0% of the spins' squared length, with the same weights."]}, "run_times": {"this_property": ["r²SCAN+SOC single point with band energies (12 atoms, 32 k-points, with a search for the band edges over many further k-points): 60 s on 16 vCPUs (AMD EPYC)."]}}